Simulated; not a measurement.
{"formula": "MnGa2Br4Cl4", "space_group": "C2/m", "property": "altermagnetism and spin splitting", "method": {"name": "r²SCAN+U+rVV10 (U = 1.7 eV on Mn)", "program": "dft", "known_error": "Its classing of a given order agreed with a second analysis for all 137 antiferromagnets in our tests, so it is as sure as the calculated order and structure."}, "notes": ["The remaining notes are on the crystal's structure and ground state.", "In our tests on five chlorides and bromides, the gap in r²SCAN with a U was up to 1.5 eV too narrow.", "r²SCAN+U+rVV10 can choose the wrong magnetic order, or give one to a crystal that really has none."], "caution": "The crystal's structure or ground state is in some doubt; see the notes after the results.", "values": {"is_altermagnet": false, "largest_spin_moment_within_a_sphere_μB": 4.5}, "structure": {"cell": {"a": 12.551, "b": 8.176, "c": 6.169, "beta": 92.69}, "sites": [["Mn", "2a", 0, 0, 0], ["Ga", "4i", 0.1858, 0, 0.6313], ["Br", "4i", 0.1841, 0, 0.2517], ["Br", "4i", 0.3595, 0, 0.755], ["Cl", "8j", 0.0889, 0.205, 0.7566]], "relaxed_in": "r²SCAN+U+rVV10 (U = 1.7 eV on Mn)", "starting_structure": "a calculated one from the Open Quantum Materials Database"}, "ground_state": {"method": "r²SCAN+U+rVV10", "program": "dft", "energy_above_hull_meV_per_atom": 7, "magnetic_order": "antiferromagnetic"}, "notes_on_the_results": {"notes": ["In the calculated order, spins are opposed in all of the Mn–Mn pairs at 6.17 Å and in all at 7.49 Å. The real crystal's pattern can be another.", "It isn't an altermagnet, since a translation takes one spin's atoms to the other's, which makes the two spins' bands the same at every k-point. None of the orders that were searched is one.", "The remaining notes are on the crystal's structure and ground state.", "The crystal's relaxation moved far from the starting structure."]}}